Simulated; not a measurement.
{"title": "HCl breaking the last Ge–Si back bond of (*Si)GeHF₂, on Si(111), with one H on each top Si atom", "sort": "cleavage of the last back bond", "process": "chemical etching, by neutral molecules or atoms in a vacuum, with no ions, light or solvent", "equation": "(*Si)GeHF₂ + HCl(g) → *SiH + GeHClF₂(g)", "notation": "A star marks an atom that is bound to the rest of the solid, a dot a dangling bond, and (g) one molecule or atom in the gas.", "surface": "Si(111), with one H on each top Si atom. In place of one H, a further Ge atom with H, F and F was bound to the surface.", "molecules": ["HCl, hydrogen chloride"], "series": [{"series": "A molecule breaks one of a surface atom's bonds (the proton's relay: none; the surface: Si(111), with one H on each top Si atom; the site: 1; the bond: to *Si (a back bond); the atom's end groups: HF₂; the atom's bonds to the solid: 1; the added atom: Ge)", "what_changes": "the etchant", "here": "HCl"}, {"series": "A molecule breaks one of a surface atom's bonds (the etchant: HCl; the proton's relay: none; the surface: Si(111), with one H on each top Si atom; the site: 1; the bond: to *Si (a back bond); the atom's bonds to the solid: 1; the added atom: Ge)", "what_changes": "the atom's end groups", "here": "HF₂"}], "method": {"slab": "The slab was cut from the bulk crystal, with 3 bilayers and an H-capped back. The lowest bilayer and its H are held. For this record DFT relaxed all but the 27 held atoms of the slab's 75 (GeSi₅₄H₁₈F₂), in a periodic cell of 11.53 by 11.53 Å at 120° (1.15 nm²) that is 27.5 Å high. The cell's sides and the held atoms' places were set beforehand, with our DFT code, another plane-wave PAW code.", "dft": "Plane-wave PAW DFT in VASP 6.6.1, with a cutoff of 500 eV, a 2×2 mesh of k-points shifted from Γ by 0.5 and 0.5 of a step, Gaussian smearing of 0.01 eV and a dipole correction. Each gas is one molecule in a box, at the same cutoff. The PAW datasets are VASP's Cl_h, F_GW_new, Ge_d, H_GW and Si, whose projectors are applied in real space on slabs. Structures were converged on r²SCAN+rVV10's own forces, to 0.03 eV/Å unless a doubt says otherwise, by our optimiser, in which a learned potential only chooses the next point. Each energy is then a single point from a fresh start, with its total moment held at a whole number. Where a closed shell on a slab had orbitals that polarise easily, or a narrow gap, a start with opposed moments was tried too, and a triplet if that won, if the gap was narrow or, in r²SCAN+rVV10, if one atom had filled and empty levels close together. A molecule with a small gap was tried at other total moments. Other methods began from r²SCAN+rVV10's moments, and on a slab kept an open shell's total. The lowest state is given, and that search can miss a lower one. The values in HSE06-D3(BJ), rev-vdW-DF2 and RPBE are such single points on r²SCAN+rVV10's structures, and not those methods' own minima or saddles. RPBE has no dispersion term, so can put a state that dispersion binds, as it does a large adsorbed molecule, far too high. Short launches in RPBE start each run, seed its spins, and print the charges of r²SCAN+rVV10's orbitals, which they then hold still. Their energies and forces, of which VASP can warn, aren't used. HSE06's exact exchange is on VASP's coarser grid (PRECFOCK = Fast), which by an estimate puts about 1% of such cases off by 0.02 to 0.05 eV, or over 10% of a small value.", "search": "Paths were searched with the potential PET-MAD (PET-MAD-S 1.6, learned from r²SCAN without spin), with D3(BJ) added. From 1 choice of reacting atoms it relaxed 96 poses with the bonds half made, tried to climb from 2 of them to saddles, and drove the bonds from 26 other starts, and found 9 paths, repeats included. 3 of the lowest paths were then tried in DFT. The record gives one that runs downhill from the gas if there is one, and otherwise the lowest, preferring those without side reactions. Each saddle has a negative curvature in DFT, and was followed down on both sides. A lower path, or another reaction altogether, may exist. Any barrier between the gas and the path's start wasn't searched for in DFT. Beside those counts, a second search from 22 new starts, with another learned potential, offered DFT one further path. The lowest product was also sought by a second search, from new starts.", "clusters": "A value “on a cluster” is the slab's in HSE06-D3(BJ), plus the named method's less HSE06-D3(BJ)'s on H11ClF2GeSi4, which is cut from each structure around the reacting atoms, with H on its 9 cut bonds. A gas is its own cluster. Those runs are PySCF's, all-electron and scalar-relativistic (X2C), with density fitting and no counterpoise correction. The functionals are in x2c-TZVPPall with added diffuse functions, and the VV10 and rVV10 terms are evaluated on densities that were converged without them. CCSD(T) is on restricted Hartree–Fock orbitals in x2c-TZVPPall, with a frozen core, and without the empty natural orbitals that MP2 and HSE06 hardly fill. MP2 adds those orbitals and the step to x2c-QZVPPall with diffuse functions, without extrapolating. Whatever the cluster leaves out, such as most of a molecule's binding by dispersion, stays the hybrid's. As a test of the cut, the change from r²SCAN+rVV10 to HSE06-D3(BJ) in the barrier differs by 0.02 eV between cluster and slab, or 1% of that value. In six steps of deposition, ωB97M-V's values on a cluster lay a mean 0.07 eV (6%) from its values on the whole slab in our DFT code, mostly binding more, and 0.19 eV (25%) for one adsorption.", "zero_point_terms": "They are harmonic, from the vibrations of 10 atoms at and around the reacting bonds, with all the others held. DFT's are from central differences of 0.03 Å, which soften the turning of an X–H, so that a free H₂'s or HF's reads up to about 200i cm⁻¹. "}, "known_errors": ["Where 17 saddles from the same search were set against experiments, mostly for small molecules on silicon and metals, r²SCAN+rVV10's energy from the gas was off by 0.38 eV on average (70% of their mean size), and too low in 16. Against seven measured activation energies of eliminations from silanes, halodisilanes and germanes in the gas, r²SCAN+rVV10 with zero-point terms was off by 0.18 eV on average (8%), and missed our mark on the changes between like reactions (0.28 eV off, or about 100% of their mean size). On those molecules ωB97M-V (7%) and CCSD(T) (5%) met our marks. The highest step of one atom's removal didn't predict the measured activation energies of eight whole etches of Si and SiO₂, and missed our mark. Three of those, all by halogens or their atoms, had a stage for which no path to a stable product was found, and the other five were off by 0.8 eV on average (about 80%). These checks, and any counts of repeated searches, are from calculations in our DFT code, another code. The quickest 26 of 28 steps that were searched afresh in both codes had the same sort of outcome, though in one a search found only a part of the path. Their r²SCAN+rVV10 barriers and other energies differed by a mean 0.018 eV (under 2%), and by at most 0.05 eV but for two reaction energies (0.13 and 0.28 eV), whose searches probably found different products. The other 2 weren't compared.", "In a random 44 steps with a whole barrier, a harder search from another seed moved that by a mean 0.04 eV (3%), and lowered no highest saddle by over 0.05 eV, but in two it found only a barrier 0.3 or 0.5 eV (5 or 48%) higher. Of eight with a partial or stray path, it lowered one by 1.05 eV (75% of those barriers' mean). Of 11 with no barrier, it gave a saddle in one. ", "Energies are electronic ones, extrapolated to no smearing, with no zero-point, thermal or entropy terms and no spin–orbit coupling. They hold for this slab and coverage, and the slab's size wasn't varied for this case."], "reacting_bonds": {"mechanism_searched": "The reacting Ge atom gains Cl, and the Si atom from which it parts gains H.", "site_and_mechanism": "directly", "bonds_to_form": ["Ge72–Cl76", "Si46–H77"], "bonds_to_break": ["Cl76–H77", "Ge72–Si46"]}, "outcome": "One saddle was found on the path.", "values": [{"quantity": "barrier", "definition": "The energy of the saddle less that of the path's start.", "eV": {"r²SCAN+rVV10": 1.65, "CCSD(T) on a cluster": 2.07, "HSE06-D3(BJ)": 1.83, "rev-vdW-DF2": 1.63, "RPBE": 1.96, "ωB97M-V on a cluster": 2.01}, "agreement": "The slab's 3 methods with dispersion span 0.20 eV, or 12% of r²SCAN+rVV10's value.", "zero_point_term_to_add_eV": {"r²SCAN+rVV10": -0.08}}, {"quantity": "saddle's energy from the gas", "definition": "The energy of the saddle less that of the reactants apart. It's negative where the saddle lies below the gas's level.", "eV": {"r²SCAN+rVV10": 1.38, "CCSD(T) on a cluster": 1.82, "HSE06-D3(BJ)": 1.54, "rev-vdW-DF2": 1.36, "RPBE": 1.93, "ωB97M-V on a cluster": 1.74}, "agreement": "The slab's 3 methods with dispersion agree on the sign, and span 0.18 eV, or 13% of r²SCAN+rVV10's value. RPBE, without dispersion, has the same sign as r²SCAN+rVV10.", "zero_point_term_to_add_eV": {"r²SCAN+rVV10": -0.03}}, {"quantity": "reverse barrier", "definition": "The energy of the saddle less that of the path's end.", "eV": {"r²SCAN+rVV10": 1.73, "CCSD(T) on a cluster": 2.16, "HSE06-D3(BJ)": 1.8, "rev-vdW-DF2": 1.63, "RPBE": 2.15, "ωB97M-V on a cluster": 2.09}, "agreement": "The slab's 3 methods with dispersion span 0.17 eV, or 10% of r²SCAN+rVV10's value.", "zero_point_term_to_add_eV": {"r²SCAN+rVV10": -0.1}}, {"quantity": "adsorption energy", "definition": "The energy of the path's start less that of the reactants apart. It's negative where the gas binds, before it reacts. Only places near the reacting sites were searched.", "eV": {"r²SCAN+rVV10": -0.27, "CCSD(T) on a cluster": -0.25, "HSE06-D3(BJ)": -0.29, "rev-vdW-DF2": -0.27, "RPBE": -0.03, "ωB97M-V on a cluster": -0.26}, "agreement": "The slab's 3 methods with dispersion agree on the sign, and span 0.02 eV, or 7% of r²SCAN+rVV10's value.", "zero_point_term_to_add_eV": {"r²SCAN+rVV10": 0.04}}, {"quantity": "reaction energy", "definition": "The energy of the products apart less that of the reactants apart. It's negative where the step releases energy. The surface after was relaxed from this path's end, and may not be in its lowest form.", "eV": {"r²SCAN+rVV10": -0.16, "CCSD(T) on a cluster": -0.12, "HSE06-D3(BJ)": -0.01, "rev-vdW-DF2": -0.08, "RPBE": -0.36, "ωB97M-V on a cluster": -0.11}, "agreement": "The slab's 3 methods with dispersion agree on the sign, and span 0.15 eV, or 94% of r²SCAN+rVV10's value. RPBE, without dispersion, has the same sign as r²SCAN+rVV10.", "zero_point_term_to_add_eV": {"r²SCAN+rVV10": 0.05}}, {"quantity": "reaction energy before anything leaves", "definition": "The energy of the path's end less that of the reactants apart.", "eV": {"r²SCAN+rVV10": -0.35, "CCSD(T) on a cluster": -0.34, "HSE06-D3(BJ)": -0.26, "rev-vdW-DF2": -0.27, "RPBE": -0.22, "ωB97M-V on a cluster": -0.35}, "agreement": "The slab's 3 methods with dispersion agree on the sign, and span 0.09 eV, or 26% of r²SCAN+rVV10's value. RPBE, without dispersion, has the same sign as r²SCAN+rVV10.", "zero_point_term_to_add_eV": {"r²SCAN+rVV10": 0.06}}, {"quantity": "desorption energy of what leaves", "definition": "The energy of the products apart less that of the path's end. It includes the surface's relaxation afterwards, and no barrier to it was searched for.", "eV": {"r²SCAN+rVV10": 0.19, "CCSD(T) on a cluster": 0.23, "HSE06-D3(BJ)": 0.25, "rev-vdW-DF2": 0.19, "RPBE": -0.15, "ωB97M-V on a cluster": 0.24}, "agreement": "The slab's 3 methods with dispersion agree on the sign, and span 0.06 eV, or 32% of r²SCAN+rVV10's value. RPBE, without dispersion, has the opposite sign to r²SCAN+rVV10.", "zero_point_term_to_add_eV": {"r²SCAN+rVV10": -0.01}}], "rate_constants": {"about": "log₁₀ of rates in s⁻¹ over one saddle at one site, by harmonic transition-state theory. Each takes its method's energies, and r²SCAN+rVV10's quantum vibrations of the atoms that the zero-point terms cover, with those under 50 cm⁻¹ raised to that. The spread is that of the methods with dispersion. It isn't the whole error, since tunnelling, other paths, anharmonic motion and the other atoms' entropy are left out. None is given where a barrier is too low for the theory, or from a molecule that the method binds by under 3kT. They haven't been checked against measurements, and aren't rates of growth or etching.", "tables": [{"of": "From the gas over the saddle. It's for a free site and an ideal gas at 1 Torr, and holds while adsorbed molecules mostly desorb again. None is given where they would mostly fill the site.", "rates": [{"celsius": 25, "log10_per_second": {"r²SCAN+rVV10": -20.3, "CCSD(T) on a cluster": -27.7, "HSE06-D3(BJ)": -23.0, "rev-vdW-DF2": -20.0, "RPBE": -29.5, "ωB97M-V on a cluster": -26.4}, "spread_in_decades": 7.7}, {"celsius": 250, "log10_per_second": {"r²SCAN+rVV10": -10.5, "CCSD(T) on a cluster": -14.7, "HSE06-D3(BJ)": -12.0, "rev-vdW-DF2": -10.3, "RPBE": -15.8, "ωB97M-V on a cluster": -14.0}, "spread_in_decades": 4.4}, {"celsius": 600, "log10_per_second": {"r²SCAN+rVV10": -5.2, "CCSD(T) on a cluster": -7.7, "HSE06-D3(BJ)": -6.1, "rev-vdW-DF2": -5.1, "RPBE": -8.3, "ωB97M-V on a cluster": -7.3}, "spread_in_decades": 2.6}]}, {"of": "From the path's start over the saddle. The molecule can desorb instead, so this doesn't rank gases by how readily they react.", "rates": [{"celsius": 25, "log10_per_second": {"r²SCAN+rVV10": -14.9, "CCSD(T) on a cluster": -22.0, "HSE06-D3(BJ)": -17.9, "rev-vdW-DF2": -14.5, "RPBE": null, "ωB97M-V on a cluster": -20.9}, "spread_in_decades": 7.5}, {"celsius": 250, "log10_per_second": {"r²SCAN+rVV10": -3.5, "CCSD(T) on a cluster": -7.6, "HSE06-D3(BJ)": -5.2, "rev-vdW-DF2": -3.3, "RPBE": null, "ωB97M-V on a cluster": -6.9}, "spread_in_decades": 4.3}, {"celsius": 600, "log10_per_second": {"r²SCAN+rVV10": 2.5, "CCSD(T) on a cluster": null, "HSE06-D3(BJ)": 1.5, "rev-vdW-DF2": null, "RPBE": null, "ωB97M-V on a cluster": null}}]}, {"of": "Backwards from the path's end over the saddle. The molecule can desorb instead, so this doesn't rank gases by how readily they react.", "rates": [{"celsius": 25, "log10_per_second": {"r²SCAN+rVV10": -15.5, "CCSD(T) on a cluster": -22.7, "HSE06-D3(BJ)": -16.7, "rev-vdW-DF2": -13.8, "RPBE": null, "ωB97M-V on a cluster": -21.6}, "spread_in_decades": 8.9}, {"celsius": 250, "log10_per_second": {"r²SCAN+rVV10": -3.5, "CCSD(T) on a cluster": -7.6, "HSE06-D3(BJ)": -4.2, "rev-vdW-DF2": -2.6, "RPBE": null, "ωB97M-V on a cluster": -7.0}, "spread_in_decades": 5.0}, {"celsius": 600, "log10_per_second": {"r²SCAN+rVV10": null, "CCSD(T) on a cluster": null, "HSE06-D3(BJ)": 2.5, "rev-vdW-DF2": null, "RPBE": null, "ωB97M-V on a cluster": null}}]}]}, "notes": ["A separate search over sites and conformers found no product of this equation alone that lies more than 0.05 eV below this path's."], "states": {"about": "All of these are r²SCAN+rVV10's, unless a key names another method. An atom's number is its place in the cell, and a bonded neighbour is any atom within about 1.3 times the sum of the covalent radii, which at a saddle can be a mere contact. Energies count from the surface before the step, with any arriving gas far away. An imaginary wavenumber is from DFT's curvature along a direction that the optimiser's model gave, so its size is roughly a lower limit. Stiff vibrations are the harmonic ones above 1300 cm⁻¹, of the atoms around the reacting bonds alone. A slab's gap and edges are those of the whole thin slab at its k-points, surface states and underside included, so they aren't the material's own. Those points omit Γ, so they can overstate even the slab's gap, and serve only to compare states. Where a molecule has no bound empty level, its LUMO is a state of its box. The dipole is the whole cell's, and is positive where its positive end is on top. Bader's charges are left out where their basins were doubtful, and on a slab with covalent bonds between like atoms, where their signs can mislead. Hirshfeld's are on another scale, and are usually several times smaller. ", "in_order": [{"state": "the surface before the step", "is": "a minimum", "lengths_Å": {"Ge72–Si46": 2.37}, "stiff_vibrations_per_cm": [2116], "bonded_neighbours_Å": {"Si46": "Si45 2.34, Si37 2.34, Si43 2.35, Ge72 2.37", "Ge72": "H73 1.53, F75 1.75, F74 1.75, Si46 2.37"}, "hirshfeld_charges_e": {"Si46": 0.01, "Ge72": 0.43}, "gap_eV": {"r²SCAN+rVV10": 1.43, "HSE06-D3(BJ)": 1.85}, "band_edges_from_the_vacuum_eV": {"r²SCAN+rVV10": {"highest_filled": -5.51, "lowest_empty": -4.08}, "HSE06-D3(BJ)": {"highest_filled": -5.75, "lowest_empty": -3.9}}, "dipole_e_Å": -0.28}, {"state": "the arriving gas", "is": "a molecule of HCl", "lengths_Å": {"Cl76–H77": 1.28}, "stiff_vibrations_per_cm": [2979], "bonded_neighbours_Å": {"Cl76": "H77 1.28", "H77": "Cl76 1.28"}, "hirshfeld_charges_e": {"Cl76": -0.11, "H77": 0.11}, "homo_lumo_gap_eV": {"r²SCAN+rVV10": 7.79, "HSE06-D3(BJ)": 8.3}}, {"state": "the path's start", "is": "a minimum", "energy_eV": -0.27, "lengths_Å": {"Ge72–Cl76": 3.98, "Si46–H77": 4.56, "Cl76–H77": 1.29, "Ge72–Si46": 2.38}, "stiff_vibrations_per_cm": [2122, 2767], "bonded_neighbours_Å": {"Si46": "Si37 2.35, Si45 2.35, Si43 2.35, Ge72 2.38", "Ge72": "H73 1.53, F75 1.74, F74 1.77, Si46 2.38", "Cl76": "H77 1.29", "H77": "Cl76 1.29"}, "hirshfeld_charges_e": {"Si46": 0.01, "Ge72": 0.43, "Cl76": -0.11, "H77": 0.08}, "gap_eV": {"r²SCAN+rVV10": 1.43, "HSE06-D3(BJ)": 1.85}, "dipole_e_Å": -0.42}, {"state": "the saddle", "is": "a saddle", "energy_eV": 1.38, "lengths_Å": {"Ge72–Cl76": 2.54, "Si46–H77": 1.8, "Cl76–H77": 1.77, "Ge72–Si46": 2.69}, "angles_deg": {"H77–Cl76–Ge72": 44, "Si46–Ge72–Cl76": 86, "Cl76–H77–Si46": 170, "Ge72–Si46–H77": 41}, "imaginary_wavenumber_per_cm": 807, "stiff_vibrations_per_cm": [2196], "bonded_neighbours_Å": {"Si46": "H77 1.80, Si45 2.35, Si43 2.35, Si37 2.36, Ge72 2.69", "Ge72": "H73 1.51, H77 1.77, F74 1.72, F75 1.78, Cl76 2.54, Si46 2.69", "Cl76": "Ge72 2.54", "H77": "Ge72 1.77, Si46 1.80"}, "hirshfeld_charges_e": {"Si46": 0.05, "Ge72": 0.47, "Cl76": -0.17, "H77": -0.01}, "gap_eV": {"r²SCAN+rVV10": 1.43, "HSE06-D3(BJ)": 1.85}, "dipole_e_Å": -0.33}, {"state": "the path's end", "is": "a minimum", "energy_eV": -0.35, "lengths_Å": {"Ge72–Cl76": 2.11, "Si46–H77": 1.49, "Cl76–H77": 3.13, "Ge72–Si46": 4.41}, "stiff_vibrations_per_cm": [2179, 2223], "bonded_neighbours_Å": {"Si46": "H77 1.49, Si43 2.34, Si37 2.34, Si45 2.35", "Ge72": "H73 1.51, F74 1.72, F75 1.72, Cl76 2.11", "Cl76": "Ge72 2.11", "H77": "Si46 1.49"}, "hirshfeld_charges_e": {"Si46": 0.06, "Ge72": 0.57, "Cl76": -0.07, "H77": -0.08}, "gap_eV": {"r²SCAN+rVV10": 1.43, "HSE06-D3(BJ)": 1.85}, "dipole_e_Å": 0.39}, {"state": "the surface after the step", "is": "a minimum", "lengths_Å": {"Si46–H77": 1.5}, "stiff_vibrations_per_cm": [2145], "bonded_neighbours_Å": {"Si46": "H77 1.50, Si37 2.35, Si43 2.35, Si45 2.35", "H77": "Si46 1.50"}, "hirshfeld_charges_e": {"Si46": 0.06, "H77": -0.07}, "gap_eV": {"r²SCAN+rVV10": 1.43, "HSE06-D3(BJ)": 1.85}, "band_edges_from_the_vacuum_eV": {"r²SCAN+rVV10": {"highest_filled": -5.05, "lowest_empty": -3.62}, "HSE06-D3(BJ)": {"highest_filled": -5.27, "lowest_empty": -3.42}}, "dipole_e_Å": 0.0}, {"state": "the leaving gas", "is": "a molecule of GeHClF₂", "lengths_Å": {"Ge72–Cl76": 2.11}, "stiff_vibrations_per_cm": [2223], "bonded_neighbours_Å": {"Ge72": "H73 1.51, F74 1.72, F75 1.72, Cl76 2.11", "Cl76": "Ge72 2.11"}, "hirshfeld_charges_e": {"Ge72": 0.57, "Cl76": -0.1}, "homo_lumo_gap_eV": {"r²SCAN+rVV10": 7.09, "HSE06-D3(BJ)": 8.09}}]}, "structures": {"about": "Positions in Å of the reacting groups and the atoms that hold them, with the vacuum along +z. The minima and saddles are r²SCAN+rVV10's. The slab is periodic in its plane, so two bonded atoms may be printed a cell apart.", "the path's start": "Si37 5.79 5.56 13.76; Si43 1.90 5.55 13.77; Si45 3.85 2.19 13.75; Si46 3.86 4.43 14.45; Ge72 3.87 4.39 16.82; H73 4.86 3.65 17.72; F74 3.97 6.07 17.39; F75 2.29 3.92 17.38; Cl76 6.90 6.42 18.43; H77 5.64 6.46 18.12", "the saddle": "Si37 5.80 5.57 13.80; Si43 1.89 5.57 13.81; Si45 3.84 2.18 13.79; Si46 3.84 4.43 14.46; Ge72 3.30 4.16 17.08; H73 3.82 3.12 18.05; F74 2.43 5.53 17.66; F75 1.88 3.30 16.45; Cl76 5.46 5.45 17.46; H77 4.57 4.85 16.05", "the path's end": "Si37 5.77 5.55 13.76; Si43 1.92 5.55 13.76; Si45 3.84 2.22 13.78; Si46 3.84 4.44 14.52; Ge72 4.03 3.38 18.79; H73 3.97 2.70 20.14; F74 2.76 4.53 18.64; F75 3.75 2.24 17.55; Cl76 5.85 4.36 18.40; H77 3.83 4.48 16.01"}, "run_times": ["relaxations with the learned potential PET-MAD and D3(BJ) (75 atoms): 60 s on 8 vCPUs (AMD EPYC).", "search for the step's paths with the learned potential PET-MAD and D3(BJ) (77 atoms): 2,282 s on 16 vCPUs (AMD EPYC).", "starts for a second search with the learned potential PET-MAD and D3(BJ) (77 atoms): 202 s on 8 vCPUs (AMD EPYC).", "searches for saddles and their ends with a learned potential, and not DFT (77 atoms): 189 s on one shared H100.", "single points on a second search's paths with the learned potential PET-MAD and D3(BJ) (77 atoms): 59 s on 4 vCPUs (AMD EPYC).", "search for the lowest product with the learned potential PET-MAD and D3(BJ) (77 atoms): 129 s on 16 vCPUs (AMD EPYC).", "first guesses at the step's saddles with the learned potential PET-MAD and D3(BJ) (77 atoms): 228 s on 16 vCPUs (AMD EPYC).", "relaxations with a learned potential, and not DFT (72 atoms): 10 s on one shared H100.", "checks of the proposed structures with the learned potential PET-MAD and D3(BJ) (77 atoms): 43 s on 8 vCPUs (AMD EPYC).", "single points of a molecule or a capped cluster in HSE06-D3(BJ), ωB97M-V, r²SCAN+rVV10, in a triple-zeta basis, in PySCF, 7 runs (2 to 19 atoms): 6 to 190 s each on 8 vCPUs (AMD EPYC, Intel Xeon).", "CCSD(T) of a molecule or a capped cluster in a triple-zeta basis, with MP2 in a quadruple-zeta one, in PySCF, 4 runs (17 to 19 atoms): 498 to 1,443 s each on 16 vCPUs (AMD EPYC).", "CCSD(T) of a molecule or a capped cluster in a triple-zeta basis, with MP2 in a quadruple-zeta one, in PySCF, 3 runs (2 to 14 atoms): 8 to 69 s each on 8 vCPUs (AMD EPYC)."]}